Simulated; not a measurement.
{"material": "amorphous B₀.₉P₀.₁O₁.₆ on 4H-SiC", "family": "amorphous insulators on GaN and silicon carbide", "design": {"channel": "4H-SiC", "host": "B", "guest": "P", "share": 0.1, "nitrogen": 0}, "what": "one cell of amorphous B₀.₉P₀.₁O₁.₆", "formula": "B45O80P5", "method": "Quenched from the melt with the learned potential PET-MAD, which also gave the vibrations, and relaxed with its cell in r²SCAN (our DFT code). The gap with vibrations is from one snapshot, so its difference from the gap at rest is noisy. A gap is at Γ. It passes over one filled level for every 20 anions, and up to as many empty ones that are spread over fewer than ten atoms. The optical permittivity is from r²SCAN in VASP.", "check_against_measurements": {"summary": "Barriers for holes were compared with 18 photoemission values from three groups, mostly of simple oxides on GaN. A change of insulator within one group's values was 0.63 eV off, against 1.03 eV for predicting no change, but among the metal oxides alone it was hardly better than predicting no change. Barriers for electrons failed the same check (1.6 eV off, no better than no change), and oxynitrides, the interface's own dipole and the other properties are unchecked.", "properties": {"barrier for holes": {"bar": "missed, with an error in a change of 0.63 eV, where 0.5 was allowed and predicting no change gives 1.03", "least_change_taken_as_resolved": "0.65 eV"}}, "failed": {"barrier for electrons": "an error in a change of 1.63 eV, against a bar of 0.50 and 1.60 for predicting no change"}}, "known_limit": "Against 12 measured cases on GaN and SiC, ten of this method's conduction edges were within about 0.8 eV, as often high as low. MgO's was about 3 eV too low, and that of an oxide of Al and Ti 1.5 eV too high. So a change in the barrier for electrons between insulators was no better than predicting none.", "caveats": ["By our own rule, a cell is partly crystallised if its cations' strongest Bragg peak is over half a perfect crystal's. Glassy ones have 0.15 to 0.4 of it, and some lie between.", "The hybrid's gaps of these glasses can miss those of real films by about 2 eV either way. Silica's is 9.9 eV against a measured 8.9 (Afanas'ev and Stesmans, 2000), and MgO's barriers on GaN are 2.3 eV for holes and 0.1 for electrons, against a measured 1.2 and 2.8 (Supardan and colleagues, 2019)."], "quench_ps": 13.8, "partly_crystallised": false, "density_g_cm3": 1.582, "optical_permittivity_zz": 1.867, "gap_ev": {"r2scan": 6.167, "hse06": 7.171, "dielectric_dependent_pbe0": 10.745, "dielectric_dependent_pbe0_with_vibrations": 10.764}, "cations": {"B": {"anions_around": 3.067, "median_bond_angstrom": 1.367}, "P": {"anions_around": 4.0, "median_bond_angstrom": 1.56}}, "largest_force_left_ev_angstrom": 0.939, "structure_from_learned_potential": {"lattice_angstrom": [[12.768, 0.0, 0.0], [0.0, 12.768, 0.0], [0.0, 0.0, 12.768]], "sites_fractional": [["B", 0.6409, 0.9787, 0.7619], ["P", 0.4912, 0.6217, 0.0693], ["B", 0.8965, 0.4543, 0.8826], ["O", 0.9874, 0.6585, 0.3218], ["O", 0.2761, 0.266, 0.8712], ["B", 0.8779, 0.5715, 0.7994], ["B", 0.3166, 0.5326, 0.1513], ["O", 0.6572, 0.4768, 0.2215], ["B", 0.9162, 0.6083, 0.2604], ["O", 0.7872, 0.8035, 0.9106], ["O", 0.0967, 0.2639, 0.4481], ["B", 0.3695, 0.8452, 0.3182], ["O", 0.1087, 0.9587, 0.8917], ["O", 0.251, 0.581, 0.0846], ["B", 0.5761, 0.4516, 0.9744], ["O", 0.8173, 0.1773, 0.0915], ["B", 0.8735, 0.8203, 0.9719], ["O", 0.9439, 0.4818, 0.784], ["O", 0.8323, 0.7995, 0.4456], ["O", 0.7839, 0.3128, 0.7739], ["O", 0.0891, 0.2972, 0.2663], ["O", 0.0813, 0.0472, 0.4269], ["P", 0.819, 0.106, 0.9864], ["B", 0.7679, 0.8512, 0.8172], ["B", 0.7785, 0.3486, 0.671], ["O", 0.9186, 0.9545, 0.3637], ["O", 0.8105, 0.8386, 0.2495], ["B", 0.2989, 0.3708, 0.8612], ["O", 0.5434, 0.3883, 0.7183], ["P", 0.049, 0.9389, 0.4064], ["O", 0.1925, 0.4038, 0.3743], ["O", 0.9057, 0.3184, 0.2446], ["B", 0.3111, 0.0079, 0.7252], ["O", 0.1451, 0.5674, 0.2953], ["O", 0.8493, 0.5501, 0.903], ["O", 0.6172, 0.8494, 0.4987], ["B", 0.4776, 0.0402, 0.4988], ["O", 0.0513, 0.8508, 0.48], ["O", 0.9629, 0.8552, 0.9268], ["O", 0.1824, 0.7744, 0.1888], ["O", 0.7032, 0.0687, 0.7438], ["O", 0.9352, 0.0713, 0.0244], ["B", 0.5982, 0.6501, 0.4046], ["B", 0.4133, 0.8919, 0.6141], ["O", 0.1544, 0.1334, 0.9243], ["O", 0.1069, 0.8603, 0.0472], ["B", 0.6005, 0.5654, 0.2329], ["B", 0.1517, 0.2055, 0.5182], ["B", 0.0121, 0.5621, 0.5486], ["O", 0.8521, 0.6632, 0.1949], ["B", 0.1477, 0.5809, 0.0571], ["B", 0.1274, 0.3206, 0.3637], ["B", 0.1523, 0.4128, 0.9687], ["O", 0.5298, 0.5501, 0.9756], ["O", 0.4182, 0.9582, 0.5295], ["O", 0.5737, 0.0275, 0.4516], ["O", 0.423, 0.5412, 0.1364], ["O", 0.8867, 0.3581, 0.9221], ["O", 0.4692, 0.8008, 0.6077], ["O", 0.1262, 0.3087, 0.9751], ["B", 0.7613, 0.7225, 0.4744], ["O", 0.2644, 0.0222, 0.8191], ["O", 0.0898, 0.8988, 0.2915], ["B", 0.9952, 0.2615, 0.2334], ["B", 0.0697, 0.6014, 0.3643], ["O", 0.4641, 0.8303, 0.3213], ["O", 0.5477, 0.3814, 0.9009], ["O", 0.5426, 0.0203, 0.7344], ["B", 0.5391, 0.7792, 0.5303], ["B", 0.8448, 0.7677, 0.1726], ["O", 0.5578, 0.5907, 0.3271], ["B", 0.9106, 0.0768, 0.6375], ["B", 0.1276, 0.7691, 0.0966], ["O", 0.3643, 0.2822, 0.6273], ["O", 0.4424, 0.7187, 0.0371], ["O", 0.0948, 0.6736, 0.0567], ["O", 0.8434, 0.8654, 0.7421], ["O", 0.7229, 0.9495, 0.3809], ["B", 0.2078, 0.4803, 0.3017], ["O", 0.288, 0.4701, 0.2324], ["B", 0.1864, 0.2344, 0.9221], ["O", 0.8416, 0.6404, 0.732], ["B", 0.1785, 0.8473, 0.2658], ["B", 0.6333, 0.9402, 0.4452], ["O", 0.6671, 0.8837, 0.7955], ["P", 0.8232, 0.8847, 0.3604], ["P", 0.3453, 0.1806, 0.5796], ["O", 0.8555, 0.4063, 0.6269], ["O", 0.0995, 0.4893, 0.024], ["B", 0.9601, 0.4122, 0.6646], ["O", 0.538, 0.6819, 0.4869], ["O", 0.2697, 0.8659, 0.3235], ["B", 0.6, 0.3079, 0.6796], ["B", 0.0589, 0.8924, 0.9566], ["O", 0.687, 0.3301, 0.6202], ["B", 0.9209, 0.1416, 0.108], ["O", 0.7607, 0.6896, 0.5762], ["B", 0.0151, 0.23, 0.6419], ["O", 0.992, 0.1683, 0.1788], ["O", 0.8504, 0.9951, 0.5951], ["O", 0.9264, 0.1762, 0.6087], ["O", 0.9447, 0.0291, 0.7309], ["B", 0.8773, 0.9518, 0.6933], ["O", 0.3854, 0.4065, 0.813], ["O", 0.654, 0.4235, 0.0404], ["B", 0.8359, 0.2846, 0.8609], ["O", 0.8325, 0.1822, 0.8921], ["O", 0.1115, 0.1905, 0.6162], ["O", 0.9337, 0.6336, 0.5655], ["O", 0.0787, 0.5772, 0.4663], ["O", 0.0063, 0.3185, 0.6998], ["B", 0.7061, 0.4447, 0.1303], ["O", 0.5698, 0.2073, 0.703], ["O", 0.7409, 0.0251, 0.9692], ["O", 0.35, 0.9116, 0.6977], ["B", 0.4891, 0.3907, 0.8099], ["O", 0.0272, 0.4766, 0.6078], ["O", 0.8097, 0.4257, 0.1329], ["B", 0.8756, 0.4167, 0.2166], ["O", 0.318, 0.0914, 0.6583], ["O", 0.7026, 0.6777, 0.398], ["O", 0.5877, 0.6314, 0.1464], ["O", 0.914, 0.5011, 0.2695], ["B", 0.6046, 0.1116, 0.7225], ["O", 0.2326, 0.4439, 0.9046], ["O", 0.2543, 0.1773, 0.4964], ["B", 0.1773, 0.0388, 0.8777], ["B", 0.8483, 0.6523, 0.6241], ["O", 0.4431, 0.1408, 0.5124], ["O", 0.8658, 0.8062, 0.0781]]}, "structure_after_r2scan": {"lattice_angstrom": [[13.541, -0.335, 0.569], [-0.335, 13.366, 0.363], [0.569, 0.363, 11.182]], "sites_fractional": [["B", 0.7629, 0.9675, 0.6749], ["P", 0.5252, 0.6439, 0.9957], ["B", 0.9033, 0.4086, 0.9151], ["O", 0.9942, 0.6205, 0.2597], ["O", 0.2861, 0.2839, 0.8857], ["B", 0.8885, 0.5245, 0.8197], ["B", 0.3356, 0.5656, 0.0783], ["O", 0.6305, 0.532, 0.2431], ["B", 0.8952, 0.5977, 0.2799], ["O", 0.8216, 0.7792, 0.8973], ["O", 0.1168, 0.2659, 0.4445], ["B", 0.2881, 0.8466, 0.3525], ["O", 0.0619, 0.0305, 0.9064], ["O", 0.2787, 0.6333, 0.0269], ["B", 0.6098, 0.4711, 0.9508], ["O", 0.8192, 0.1548, 0.1754], ["B", 0.8831, 0.8168, 0.9739], ["O", 0.9413, 0.4366, 0.7932], ["O", 0.7685, 0.8079, 0.4697], ["O", 0.7948, 0.2597, 0.8191], ["O", 0.0298, 0.3639, 0.3164], ["O", 0.0386, 0.0214, 0.3917], ["P", 0.846, 0.0777, 0.0725], ["B", 0.8257, 0.823, 0.7813], ["B", 0.7825, 0.2979, 0.705], ["O", 0.8785, 0.9365, 0.3451], ["O", 0.762, 0.827, 0.2445], ["B", 0.3391, 0.3745, 0.8784], ["O", 0.531, 0.2693, 0.7677], ["P", 0.9888, 0.9234, 0.3877], ["O", 0.2033, 0.3933, 0.3103], ["O", 0.8568, 0.3268, 0.3093], ["B", 0.3013, 0.0556, 0.7543], ["O", 0.1485, 0.5505, 0.2281], ["O", 0.8677, 0.5012, 0.9433], ["O", 0.5663, 0.8754, 0.4824], ["B", 0.4772, 0.0806, 0.494], ["O", 0.9712, 0.8519, 0.5018], ["O", 0.9525, 0.8911, 0.9335], ["O", 0.1623, 0.7849, 0.169], ["O", 0.7398, 0.0573, 0.7364], ["O", 0.9548, 0.0783, 0.1229], ["B", 0.5576, 0.6845, 0.4241], ["B", 0.3898, 0.9387, 0.6286], ["O", 0.1279, 0.193, 0.9052], ["O", 0.1109, 0.8851, 0.011], ["B", 0.5845, 0.618, 0.2199], ["B", 0.1715, 0.2162, 0.5224], ["B", 0.0019, 0.5292, 0.5198], ["O", 0.8293, 0.6712, 0.2667], ["B", 0.1848, 0.627, 0.9918], ["B", 0.119, 0.3412, 0.358], ["B", 0.1887, 0.4567, 0.9209], ["O", 0.582, 0.5656, 0.9175], ["O", 0.4064, 0.0079, 0.5332], ["O", 0.57, 0.0602, 0.4509], ["O", 0.4372, 0.5737, 0.0629], ["O", 0.8925, 0.317, 0.9692], ["O", 0.418, 0.8435, 0.6194], ["O", 0.1349, 0.3668, 0.9231], ["B", 0.7294, 0.7094, 0.505], ["O", 0.2328, 0.0579, 0.8498], ["O", 0.032, 0.8551, 0.2868], ["B", 0.9516, 0.2993, 0.3025], ["B", 0.0704, 0.5716, 0.3067], ["O", 0.3766, 0.8481, 0.3544], ["O", 0.6103, 0.398, 0.8696], ["O", 0.6728, 0.9845, 0.5932], ["B", 0.4874, 0.8151, 0.5326], ["B", 0.8269, 0.7562, 0.195], ["O", 0.5373, 0.6651, 0.3105], ["B", 0.9469, 0.0339, 0.6423], ["B", 0.1332, 0.793, 0.0535], ["O", 0.3724, 0.3218, 0.6085], ["O", 0.5024, 0.7331, 0.927], ["O", 0.1314, 0.7113, 0.9875], ["O", 0.9089, 0.8111, 0.7044], ["O", 0.7022, 0.9648, 0.3734], ["B", 0.2154, 0.4771, 0.2337], ["O", 0.2994, 0.4868, 0.1566], ["B", 0.1843, 0.2799, 0.9027], ["O", 0.8568, 0.5933, 0.7467], ["B", 0.1292, 0.8297, 0.2673], ["B", 0.6157, 0.969, 0.4671], ["O", 0.7504, 0.8777, 0.7486], ["P", 0.7734, 0.8823, 0.3589], ["P", 0.3583, 0.2184, 0.5766], ["O", 0.855, 0.3545, 0.6373], ["O", 0.1422, 0.541, 0.952], ["B", 0.9538, 0.3738, 0.6651], ["O", 0.4861, 0.7172, 0.5033], ["O", 0.1908, 0.8478, 0.3562], ["B", 0.6074, 0.2284, 0.704], ["B", 0.0432, 0.9334, 0.9492], ["O", 0.6932, 0.2822, 0.6624], ["B", 0.9188, 0.1495, 0.2006], ["O", 0.7749, 0.6603, 0.591], ["B", 0.0265, 0.202, 0.6623], ["O", 0.9723, 0.2045, 0.2689], ["O", 0.8628, 0.9782, 0.6082], ["O", 0.9491, 0.1326, 0.6584], ["O", 0.015, 0.9643, 0.6535], ["B", 0.9481, 0.8854, 0.6206], ["O", 0.4385, 0.387, 0.8744], ["O", 0.6417, 0.4469, 0.0587], ["B", 0.8488, 0.2398, 0.9103], ["O", 0.8558, 0.1418, 0.9508], ["O", 0.1231, 0.1775, 0.6282], ["O", 0.9306, 0.5978, 0.5404], ["O", 0.0741, 0.5515, 0.4257], ["O", 0.0088, 0.2929, 0.702], ["B", 0.6745, 0.4682, 0.1655], ["O", 0.5913, 0.1313, 0.6743], ["O", 0.7901, 0.9828, 0.0709], ["O", 0.3384, 0.9648, 0.7319], ["B", 0.5266, 0.3509, 0.8341], ["O", 0.0099, 0.443, 0.5833], ["O", 0.7517, 0.4157, 0.1992], ["B", 0.8216, 0.4176, 0.2778], ["O", 0.3329, 0.143, 0.6882], ["O", 0.6512, 0.6697, 0.4579], ["O", 0.5895, 0.6617, 0.104], ["O", 0.8619, 0.5029, 0.3186], ["B", 0.6635, 0.0647, 0.6677], ["O", 0.2889, 0.4615, 0.8904], ["O", 0.2705, 0.202, 0.4943], ["B", 0.1443, 0.0944, 0.8865], ["B", 0.8566, 0.6168, 0.6241], ["O", 0.451, 0.18, 0.4989], ["O", 0.8796, 0.7737, 0.0896]]}, "run_times": ["r²SCAN and HSE06 on the channel's crystal in our DFT code (8 atoms): 8 s on 16 vCPUs (Intel Xeon).", "melt, quench and vibrations of the glass with PET-MAD, 6 runs (130 atoms): 2,866 to 3,003 s each on 4 vCPUs (AMD EPYC).", "r²SCAN relaxation of the glass in our DFT code, with no result: 2,467 s on 16 vCPUs (Intel Xeon).", "r²SCAN relaxation of the glass in our DFT code, 5 runs (130 atoms): 525 to 730 s each on 16 vCPUs (AMD EPYC, Intel Xeon).", "levels of the glass in our DFT code, once with HSE06 and twice with dielectric-dependent PBE0, 5 runs (130 atoms): 299 to 601 s each on 16 vCPUs (AMD EPYC, Intel Xeon).", "melt and quench of the insulator on the channel with PET-MAD, 10 runs (300 atoms): 768 to 2,213 s each on 16 vCPUs (AMD EPYC, Intel Xeon).", "r²SCAN relaxation of the stack in our DFT code, 10 runs (396 atoms): 282 to 508 s each on 16 vCPUs (AMD EPYC, Intel Xeon)."]}